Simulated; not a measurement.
{"formula": "Nb2AlC", "space_group": "P6_3/mmc", "property": "the elastic constants, and the bulk, shear and Young's moduli", "method": {"name": "small strains, starting from the crystal as relaxed in r²SCAN+D4", "program": "our DFT code", "run_in": "r²SCAN+D4", "as_run": ["Our DFT code strained the relaxed crystal, in r²SCAN+D4."], "in_general": "The cell is strained slightly along each independent direction, its atoms are relaxed, and the elastic constants are read from the stresses, in the ground state's own method and magnetic order. The moduli are Hill's means for a dense polycrystal at 0 K. They say how a perfect crystal gives at first, and nothing of when it yields or breaks. Our DFT code, VASP or ABINIT gives the forces and stresses, and our own scripts fit the constants to them. Outside our DFT code they also relax the atoms, and they correct VASP's stress for its cutoff."}, "notes": ["Our DFT code strained the relaxed crystal, in r²SCAN+D4."], "values": {"bulk_modulus_in_GPa": 188, "shear_modulus_in_GPa": 122, "Young's_modulus_in_GPa": 300}, "structure": {"cell": {"a": 3.097, "c": 13.924}, "sites": [["Nb", "4f", "1/3", "2/3", 0.5896], ["Al", "2c", "1/3", "2/3", 0.25], ["C", "2a", 0, 0, 0]], "relaxed_in": "r²SCAN+D4", "starting_structure": "a calculated one from the Materials Project"}, "notes_on_the_results": {"notes": ["Elastic constants in GPa (atoms relaxed under strains of about 2%, x along a and y in the plane of a and b): C₁₁ = 332, C₁₂ = 108, C₁₃ = 125, C₃₃ = 316, C₄₄ = 149.", "A polycrystal, by Hill's mean: bulk modulus 188 GPa, shear modulus 122 GPa, Young's modulus 300 GPa, Poisson's ratio 0.23.", "A scan of these strained cells with the program dftd4 found no sharp step in D4."]}, "run_times": {"this_calculation": ["Our DFT code, r²SCAN+D4 relaxation in a fixed cell for the elastic constants, 5 runs (8 atoms, 2,420 k-points): from 9 s (3 steps) to 93 s (5 steps) on 16 vCPUs, summing to 2.8 min.", "dftd4, D4 dispersion coefficients under strain (8 atoms): 1 s on 4 vCPUs (AMD EPYC).", "Together these used 45 vCPU-minutes."]}}